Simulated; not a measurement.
{"formula": "Li3Pa3Se8", "space_group": "R-3m", "property": "electric field gradients and quadrupole couplings", "method": {"name": "r²SCAN+rVV10", "program": "dft", "known_error": "In our tests on 74 crystals, none a known magnet or with a U, 83 quadrupole couplings lay typically 10% from the measured ones, but small ones can be far off, and in four salts with nearly degenerate d orbitals Fe's Mössbauer splittings were mostly 1.6 to 3 times too large."}, "notes": ["The gradients are for atoms at rest. Vzz is the tensor's principal value of largest size. A coupling is the size of eQVzz/h, for the isotope's tabulated quadrupole moment Q (Stone, IAEA, INDC(NDS)-0833, 2021). A site's number counts its element's sites in the structure's order.", "Spin–orbit coupling is left out, which can move the gradients at and beside Pa. In our tests it moved some heavy elements' by next to nothing, and Bi's in Bi₂Se₃ by over half.", "The remaining notes are on the crystal's structure and ground state.", "Few compounds of Pa have been made, so a missing competing phase is likelier than usual.", "A partly filled 5f shell has several states in r²SCAN, and a calculation can end in one that is up to 0.1 eV per atom above the lowest, with another gap and another ranking of the magnetic orders.", "r²SCAN puts the filled 5f levels of protactinium too high and the empty ones too low, which can close a gap, and then makes its magnetic order unreliable.", "r²SCAN+rVV10 can give a metal moments that are too large, or that the real one lacks, and can choose the wrong order."], "caution": "Some of these results are doubtful; see the notes after them.", "structure": {"cell": {"a": 8.358, "c": 18.944}, "sites": [["Li", "3a", 0, 0, 0], ["Li", "6c", 0, 0, 0.3914], ["Pa", "9d", 0.5, 0, 0.5], ["Se", "6c", 0, 0, 0.2499], ["Se", "18h", 0.1575, 0.8425, 0.0859]], "relaxed_in": "r²SCAN+rVV10", "starting_structure": "a calculated one from the Alexandria database"}, "values": {"sites": {"Li1": {"Vzz_1e21_V_per_m2": 0.01}, "Li2": {"Vzz_1e21_V_per_m2": 0.06, "asymmetry": 0.33, "Vzz_axis": "along c (towards a neighbouring Se)", "isotope": "7Li", "quadrupole_coupling_size_MHz": 0.059, "highest_NQR_line_MHz": 0.03}, "Pa": {"Vzz_1e21_V_per_m2": null}, "Se1": {"Vzz_1e21_V_per_m2": -0.66, "asymmetry": 0.61}, "Se2": {"Vzz_1e21_V_per_m2": -1.46, "asymmetry": 0.54}}}, "ground_state": {"method": "r²SCAN+rVV10", "program": "dft", "energy_above_hull_meV_per_atom": 62, "magnetic_order": "ferromagnetic", "kind_of_order_is_decided_in_this_method": false}, "notes_on_the_results": {"notes": ["In 10²¹ V/m², Vzz comes out as +19.0 (asymmetry 0.42) at Pa. That isn't given as a value, since the f shell may be partly filled, and this calculation can't be relied on for which of its orbitals are filled.", "At Se1 and Se2, a coarser mesh of k-points may change the gradient by up to a quarter, or by 0.04 × 10²¹ V/m² where it is small.", "At Li1 the asymmetry comes out as 0.01, with Vzz along c, and 7Li's coupling and highest NQR line as 0.013 and 0.007 MHz. Only Vzz is given as a value, and it shows only that the gradient is near zero, since in a metal so small a one may be mostly the k-mesh's noise.", "The gradients are those of the magnetic state, whose order, uneven filling of the orbitals or slight distortion can give a site a gradient or an asymmetry that the structure's symmetry forbids. Where it makes a site's atoms differ, the largest is given. Vzz runs from +17.7 to +19.0 at Pa and from −1.46 to +1.15 at Se2. An NQR line leaves out the hyperfine field of that order, which would split it.", "The remaining notes are on the crystal's structure and ground state.", "The ground state's moments on protactinium are the spins alone, without the orbital moments that spin–orbit coupling brings. The real moments on protactinium, and their order, may be quite different, or they may vanish.", "The magnetic order is undecided, since the lowest states are too close to rank with confidence.", "A distortion to a lower symmetry strains the crystal by up to 1.1% and shifts atoms by up to 0.04 Å, which is averaged out in the structure that is given.", "Spin–orbit coupling takes the ground state's density of states at the Fermi level from 0.27 to 0.65 per eV per atom. So large a change may come from a sharp peak, and is then unreliable."]}, "run_times": {"this_property": ["r²SCAN+rVV10 single point with electric field gradients, 2 runs (28 atoms, spin-polarised): 23 min (72 k-points) and 35 min (140 k-points) on 32 vCPUs (Intel Xeon)."]}}